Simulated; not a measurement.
{"formula": "Ba2Sr6In", "space_group": "Pm", "property": "relaxed structure and formation energy", "method": {"name": "r²SCAN", "program": "dft", "known_error": "On alloys and other crystals with few anions or none in our tests, it missed measured formation enthalpies by 0.05 eV per atom and volumes by 1.5% on average. Its competing phases and elements may have used any of our builds. Put on one zero, their energies agreed within 0.13 meV per atom in nine of ten, but about one magnetic run in fifty ended in another state."}, "notes": ["A learned potential took the relaxation's first steps, and DFT finished it. No distortion of lower symmetry was looked for, except any that an order of spins or orbitals brings, so the crystal may be unstable against one.", "The hull is built from a list of measured and predicted phases of these elements, in the same method. Most of those were relaxed by a learned potential and then loosely by DFT, which in a few left the potential's cell as it was.", "The states at the Fermi level are averaged over about 0.1 eV.", "A label such as Ba1 counts that element's sites, in the structure's order.", "The formation energy is relative to bcc Ba, fcc Sr (ferromagnetic in r²SCAN, unlike the real metal; the moments lower that metal by about 8 meV per Sr atom) and tetragonal In.", "Our list of phases has no other structure of this formula, so none was compared."], "caution": "Some of these results are doubtful; see the notes after them.", "structure": {"cell": {"a": 10.848, "b": 4.401, "c": 10.854, "beta": 106.43}, "sites": [["Ba", "1a", 0, 0, 0], ["Ba", "1a", 0.2538, 0, 0.7469], ["Sr", "1a", 0.4148, 0, 0.1674], ["Sr", "1a", 0.5477, 0, 0.5723], ["Sr", "1a", 0.8225, 0, 0.2896], ["Sr", "1b", 0.1913, 0.5, 0.3781], ["Sr", "1b", 0.6293, 0.5, 0.943], ["Sr", "1b", 0.8899, 0.5, 0.6296], ["In", "1b", 0.6166, 0.5, 0.3633]], "relaxed_in": "r²SCAN", "before_relaxation": {"source": "a calculated one from the Alexandria database", "space_group": "Amm2", "cell": {"a": 4.314, "b": 19.441, "c": 11.281}, "sites": [["Ba", "4d", 0, 0.1766, 0], ["Sr", "2a", 0, 0, 0.2308], ["Sr", "2b", 0.5, 0, 0.8881], ["Sr", "4d", 0, 0.1129, 0.6315], ["Sr", "4e", 0.5, 0.167, 0.3258], ["In", "2b", 0.5, 0, 0.4777]]}}, "values": {"formation_energy_eV_per_atom": -0.115, "energy_above_hull_meV_per_atom": 45, "cohesive_energy_eV_per_atom": 2.03, "band_gap_eV": 0.0, "states_at_fermi_level_per_eV_per_atom": 0.53, "unenhanced_sommerfeld_coefficient_mJ_per_K2_per_mol_of_atoms": 1.25, "density_g_per_cm3": 3.06, "volume_Å3_per_atom": 55.23, "magnetic_order": "antiferromagnetic", "kind_of_order_is_decided_in_this_method": true, "net_moment_μB_per_formula_unit": 0.0, "dimensions_of_bonding": 3, "is_polar": true, "nearest_neighbours_Å": {"Sr–In": 3.39, "Ba–Sr": 4.12, "Sr–Sr": 4.18}, "neighbours": {"Ba1 and Ba2": "8 Sr at 4.12 to 4.60 Å and 3 Ba at 4.40 Å", "Sr1": "2 In at 3.39 Å (81° apart), 8 Sr at 4.22 to 4.40 Å and 2 Ba at 4.35 and 4.40 Å", "Sr2 and Sr3": "2 In at 3.39 Å (81° apart), 1 Ba at 4.12 to 4.15 Å and 9 Sr at 4.18 to 4.45 Å", "Sr4": "8 Sr (2 at 4.37, 2 at 4.40 and 4 at 4.43 Å) and 4 Ba (2 at 4.45 and 2 at 4.60 Å)", "Sr5": "8 Sr (2 at 4.35, 4 at 4.40 and 2 at 4.45 Å), 4 Ba (2 at 4.47 and 2 at 4.59 Å) and 1 In at 4.60 Å", "Sr6": "1 In at 3.51 Å, 6 Sr (2 at 4.18, 2 at 4.21 and 2 at 4.40 Å) and 4 Ba (2 at 4.38 and 2 at 4.44 Å)", "In": "7 Sr (6 at 3.39 and 1 at 3.51 Å)"}, "lowest_mixture_of_other_formulas": [{"formula": "BaSr", "space_group": "C2/m", "share_of_atoms": 0.424, "formation_energy_eV_per_atom": -0.016, "structure_is_by_analogy": true}, {"formula": "Sr28In11", "space_group": "Imm2", "share_of_atoms": 0.394, "formation_energy_eV_per_atom": -0.388, "structure_is_from": "the Materials Project"}, {"formula": "BaSr17", "space_group": "C2/m", "share_of_atoms": 0.182, "formation_energy_eV_per_atom": -0.006, "structure_is_by_analogy": true}], "energy_above_that_mixture_meV_per_atom": 45}, "notes_on_the_results": {"notes": ["The crystal's relaxation began in space group Amm2 with 9 atoms in the primitive cell, and didn't keep that symmetry.", "DFT often gives a metal weak moments that the real one lacks, so this one's may not be real."]}, "run_times": {"relaxation_and_ground_state": ["The learned potential PET-MAD, first guess at the structure, which DFT may not use (9 atoms): 12 s on 4 vCPUs (AMD EPYC).", "r²SCAN single point, 6 runs: from 24 s (9 atoms, 120 k-points, light settings) to 4.1 min (18 atoms, 12 k-points, spin-polarised) on 4 vCPUs (Intel Xeon), summing to 12 min.", "r²SCAN single point, 30 runs (spin-polarised, light settings): from 26 s (18 atoms, 60 k-points) to 14 min (36 atoms, 40 k-points) on 16 vCPUs, summing to 47 min.", "r²SCAN relaxation, 20 runs (spin-polarised): from 46 s (9 atoms, 192 k-points, 3 steps) to 13 min (18 atoms, 42 k-points, 15 steps) on 16 vCPUs, summing to 98 min.", "r²SCAN single point with band energies (18 atoms, 168 k-points, bands at 101 k-points, spin-polarised): 3.1 min on 16 vCPUs (AMD EPYC).", "Together these used 40 vCPU-hours."]}}